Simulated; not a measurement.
{"formula": "AgIn5S8", "space_group": "F-43m", "property": "point defect", "of": {"defect": "interstitial Ag"}, "method": {"name": "HSE06 supercell at one k-point, with the atoms held where r²SCAN left them after a search in PBEsol, and corrected for its size", "program": "VASP 6.6.1, with our DFT code for the band gap and the permittivities, and pydefect 0.10.1 for the correction"}, "notes": ["Charges from +3 to −1 were calculated, in a supercell of 56 atoms whose images lie 10.9 Å apart. There, at one mean-value k-point, away from Γ, VASP relaxed eleven defect structures with PBEsol, and then, with r²SCAN, the best at each charge that the defect held. A relaxation stops, often at its first step in the second functional, once it is predicted to gain under 4 meV more in the first or 8 meV in the second, and that gain is counted. One that runs out of steps may have up to 50 meV left. The size correction (after Kumagai and Oba) uses a static permittivity of 12.8, from our DFT code's perturbation theory with r²SCAN. That functional gives this crystal a direct gap of only 0.51 eV, so the permittivity is a rough one, from a coarse k-mesh that avoids the points of high symmetry.", "Where Ag has a partly filled d or f shell, its levels are less sure, since its structures and spins come from semilocal functionals, and a hybrid too can misplace such a shell.", "Only its likeliest places were calculated, so a lower one may have been missed. Only the nearest neighbours are listed, so longer bonds may be left out.", "A shallow level's depth isn't the hybrid's own, since the model takes its mass and permittivity from the study in r²SCAN.", "The remaining notes are on the crystal's structure and ground state.", "r²SCAN puts Cu's and Ag's filled d levels too high, so such a compound's gap is typically 0.6 to 1.1 eV too narrow, and can close."], "caution": "Some of these results are doubtful; see the notes after them.", "values": {"host_band_gap_eV": 0.95, "stable_charges": [1, 0], "transition_levels": [{"charges": "+1/0", "above_valence_band_eV": 0.94, "below_conduction_band_eV": 0.01, "kind": "shallow donor"}]}, "structure": {"cell": {"a": 10.882}, "sites": [["Ag", "4a", 0, 0, 0], ["In", "4c", 0.25, 0.25, 0.25], ["In", "16e", 0.6309, 0.6309, 0.6309], ["S", "16e", 0.3839, 0.3839, 0.3839], ["S", "16e", 0.8676, 0.8676, 0.8676]], "relaxed_in": "r²SCAN", "starting_structure": "a calculated one from the Materials Project"}, "ground_state": {"method": "r²SCAN", "program": "our DFT code", "energy_above_hull_meV_per_atom": 0, "magnetic_order": "none"}, "notes_on_the_results": {"notes": ["VASP then ran HSE06 on three of the defect's structures and on the perfect cell, with the atoms held. Those are the states that were stable in r²SCAN or might become so, with any other spin that lay lowest in PBEsol but that neither of the two could hold, and the hybrid hasn't tested any other charge. The valence-band top is the perfect cell's highest level, moved by r²SCAN's step from its k-point to the true top, and the gap of 0.9 eV is HSE06's by our DFT code.", "As the Fermi level rises through the gap, the defect's charge goes from +1 to 0. (+1/0) is shallow: no deeper state of its electron was found, and a hydrogen-like model with a calculated band mass of 0.14 free-electron masses binds it by roughly 0.011 eV. No negative state was found to be stable in the gap.", "Counting from the valence-band top, the study from r²SCAN's energies, in the same gap, has (+1/0) shallow, about 0.011 eV from the conduction-band bottom by a hydrogen-like model.", "At a charge of +1, it has 1 Ag at 2.63 Å, 6 S at 2.70 to 2.89 Å and 1 In at 2.72 Å.", "In HSE06 some of the charge is in a band at a charge of 0, so that state is left out.", "These further numbers aren't settled. A state at a charge of 0 isn't counted, since some of the charge is in a band. If it is counted, then by HSE06's own states, at +2, +1 and 0, (+1/0) lies 0.68 eV inside the conduction band. The energy of so spread an electron depends on the cell. At its one k-point, the perfect crystal's lowest empty level lies 0.97 eV above the conduction-band bottom, and the electron gains up to 0.10 eV by exchange with itself.", "The remaining notes are on the crystal's structure and ground state.", "Learned potentials relaxed some other structures of this formula and put them higher, and DFT didn't calculate them, so one may still be lower."], "on_the_method": {"known_error": "This sort of defect wasn't checked systematically, but donors' levels deeper than 0.1 eV were 0.3 eV from measured ones on average, and anion vacancies' 0.5 eV."}}, "run_times": {"this_property": ["Our DFT code, r²SCAN single point (14 atoms, 3×3×3 k-mesh): 5 s on 4 vCPUs (AMD EPYC 9R45).", "Our DFT code, HSE06 single point with band energies (14 atoms, 4×4×4 k-mesh, bands at 1 k-point): 77 s on 16 vCPUs (Intel Xeon).", "Our DFT code, HSE06 single point (14 atoms, 4×4×4 k-mesh): 43 s on 16 vCPUs (Intel Xeon).", "Our DFT code, r²SCAN single point with band energies (14 atoms, 4×4×4 k-mesh, bands at 4 k-points): 20 s on 4 vCPUs (Intel Xeon).", "Our DFT code, r²SCAN DFPT permittivity and Born charges with their ground state (14 atoms, 3×3×3 k-mesh): 5.4 min on 4 vCPUs (Intel Xeon).", "Our DFT code, r²SCAN DFPT Γ-point phonons with their ground state (14 atoms, 3×3×3 k-mesh): 10 min on 16 vCPUs (Intel Xeon).", "pydefect, finite-size charge corrections, 15 runs: 2 to 3 s each on 4 vCPUs (Intel Xeon), summing to 31 s.", "Its runs, timed or not, include those on the perfect crystal, and the semilocal search for the defect's structures."]}}